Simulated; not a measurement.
{"material": "amorphous Si₀.₈Hf₀.₂O₂ on Ge₇Sn", "family": "amorphous insulators on silicon, germanium and other cubic channels", "design": {"channel": "Ge7Sn", "host": "Si", "guest": "Hf", "share": 0.2, "nitrogen": 0}, "what": "one periodic stack of amorphous Si₀.₈Hf₀.₂O₂ and Ge₇Sn(001), with two interfaces", "formula": "Hf10Sn12Ge76O116Si40", "method": "A stack is periodic, with two abrupt interfaces on Ge₇Sn(001), and has no native oxide, interlayer, hydrogen or fixed charge. The insulator has just enough extra anions to take the electrons of the faces' cut bonds. The channel is an unstrained, ordered cell of eight atoms, and not a random alloy. The insulator was melted and quenched between the faces by the learned potential PET-MAD, with every mass set to 25 u, under restraints that keep the channel whole, its back bonds free of anions, the anions apart and the film unpolarised. Then r²SCAN relaxed it for up to about eight steps at one k-point, with the channel's inner planes held, and lined up the two sides by the potentials at their atoms. The insulator's edges are medians over 6 cells of the glass alone, which PET-MAD quenched and r²SCAN relaxed. They are from PBE0 with 1/ε∞ of exact exchange, in one snapshot of PET-MAD's zero-point and 300 K vibrations. The channel's edges are HSE06's at r²SCAN's lattice, with the valence edge raised as spin–orbit coupling raises r²SCAN's. The code is our DFT code, but for the channel's lattice and spin–orbit shift and the glass's ε∞, which are VASP's.", "check_against_measurements": {"summary": "This method failed its check, against internal photoemission from one group on 12 channels and photoemission from seven groups on silicon. Between channels, a change in the insulator's conduction edge over the channel's valence edge was 0.68 eV off (root mean square), where 0.5 was allowed and predicting no change gives 0.70. A change of insulator was 0.69 eV off for electrons, against 0.64, and 0.87 for holes, against 0.92. Without silica, both were about twice as far off as predicting no change. Against internal photoemission, the conduction edges of insulators other than silica lay 0.5 eV too low on silicon, on average, and 0.5 eV too high on germanium. Barriers for holes were 0.7 eV too high on average, and Al₂O₃'s and HfO₂'s on silicon 0.9 to 2.3 eV too high. Nine of the alloy channels weren't compared, SiGe among them. The channel's gap, which the barrier for electrons subtracts, is unchecked, as are the density, the permittivity and the bonds.", "properties": {}}, "caveats": ["The potential feels no long-range field, and it sets where the ions near the interface end up, and so the interface's dipole. Melting eight pairs again in r²SCAN moved their mean barriers by up to 0.7 eV, and the standard errors leave that out.", "A stack has a gap if r²SCAN gives it over 0.3 eV at its one k-point. The others are averaged in, and the mean is unsound if they are the majority.", "By our own rule, a cell is partly crystallised if its cations' strongest Bragg peak is over half a perfect crystal's. Glassy ones have 0.15 to 0.4 of it, and some lie between.", "The hybrid's gaps of these glasses can miss those of real films by about 2 eV either way. Silica's is 9.9 eV against a measured 8.9 (Afanas'ev and Stesmans, 2000)."], "caution": "Some of these results are doubtful; see the notes after them.", "this_stack": {"electron_barrier_ev": 3.929, "hole_barrier_ev": 5.007, "r2scan_gap_at_one_k_point_ev": 0.332}, "mean_of_all_stacks": {"electron_barrier_ev": 4.623, "hole_barrier_ev": 4.314, "percent_with_a_gap": 90.0}, "partly_crystallised": false, "strongest_bragg_peak_of_the_cations": 0.295, "mean_atom_of_the_channel_faces": {"bonds_to_insulator_anions": 2.0, "bonds_to_insulator_cations": 0.062, "bonds_along_the_face": 0.0, "share_with_under_four_bonds": 0.125}, "largest_force_left_ev_angstrom": 0.235, "quench_ps": 13.8, "structure_from_learned_potential": {"lattice_angstrom": [[11.592, 0.0, 0.0], [0.0, 11.592, 0.0], [0.0, 0.0, 34.902]], "sites_fractional": [["Ge", 0.0994, 0.0199, 0.4377], ["Ge", 0.2263, 0.2317, 0.4035], ["Ge", 0.9518, 0.4675, 0.4222], ["Ge", 0.2499, 0.7542, 0.4216], ["Ge", 0.5678, 0.0599, 0.4446], ["Ge", 0.7631, 0.2549, 0.4104], ["Ge", 0.5176, 0.5075, 0.4143], ["Ge", 0.7083, 0.7265, 0.4199], ["Ge", 0.1081, 0.3811, 0.374], ["Sn", 0.4011, 0.0988, 0.38], ["Ge", 0.1317, 0.8884, 0.3794], ["Sn", 0.3722, 0.6279, 0.3742], ["Ge", 0.6274, 0.3722, 0.3716], ["Sn", 0.9014, 0.097, 0.3799], ["Ge", 0.6125, 0.8945, 0.3805], ["Sn", 0.8675, 0.6297, 0.3759], ["Ge", 0.9957, 0.2492, 0.3325], ["Ge", 0.2532, 0.998, 0.3333], ["Ge", 0.0067, 0.7596, 0.3355], ["Ge", 0.2406, 0.497, 0.3329], ["Ge", 0.4994, 0.2493, 0.3329], ["Ge", 0.7471, 0.996, 0.3342], ["Ge", 0.5067, 0.7608, 0.3339], ["Ge", 0.7471, 0.4976, 0.331], ["Ge", 0.125, 0.125, 0.292], ["Ge", 0.375, 0.375, 0.292], ["Ge", 0.125, 0.625, 0.292], ["Ge", 0.375, 0.875, 0.292], ["Ge", 0.625, 0.125, 0.292], ["Ge", 0.875, 0.375, 0.292], ["Ge", 0.625, 0.625, 0.292], ["Ge", 0.875, 0.875, 0.292], ["Ge", 0.0041, 0.9959, 0.2518], ["Ge", 0.2459, 0.2541, 0.2518], ["Ge", 0.0041, 0.4959, 0.2518], ["Ge", 0.2459, 0.7541, 0.2518], ["Ge", 0.5041, 0.9959, 0.2518], ["Ge", 0.7459, 0.2541, 0.2518], ["Ge", 0.5041, 0.4959, 0.2518], ["Ge", 0.7459, 0.7541, 0.2518], ["Ge", 0.125, 0.375, 0.209], ["Sn", 0.375, 0.125, 0.209], ["Ge", 0.125, 0.875, 0.209], ["Sn", 0.375, 0.625, 0.209], ["Ge", 0.625, 0.375, 0.209], ["Sn", 0.875, 0.125, 0.209], ["Ge", 0.625, 0.875, 0.209], ["Sn", 0.875, 0.625, 0.209], ["Ge", 0.0041, 0.2541, 0.1661], ["Ge", 0.2459, 0.9959, 0.1661], ["Ge", 0.0041, 0.7541, 0.1661], ["Ge", 0.2459, 0.4959, 0.1661], ["Ge", 0.5041, 0.2541, 0.1661], ["Ge", 0.7459, 0.9959, 0.1661], ["Ge", 0.5041, 0.7541, 0.1661], ["Ge", 0.7459, 0.4959, 0.1661], ["Ge", 0.125, 0.125, 0.1259], ["Ge", 0.375, 0.375, 0.1259], ["Ge", 0.125, 0.625, 0.1259], ["Ge", 0.375, 0.875, 0.1259], ["Ge", 0.625, 0.125, 0.1259], ["Ge", 0.875, 0.375, 0.1259], ["Ge", 0.625, 0.625, 0.1259], ["Ge", 0.875, 0.875, 0.1259], ["Ge", 0.0078, 0.9918, 0.0844], ["Ge", 0.2478, 0.2464, 0.0866], ["Ge", 0.0037, 0.4956, 0.0864], ["Ge", 0.2464, 0.7553, 0.0856], ["Ge", 0.5044, 0.9924, 0.0855], ["Ge", 0.7527, 0.2464, 0.085], ["Ge", 0.498, 0.5031, 0.0862], ["Ge", 0.7561, 0.7467, 0.0853], ["Ge", 0.1163, 0.3624, 0.0475], ["Sn", 0.3766, 0.1223, 0.042], ["Ge", 0.121, 0.8619, 0.0416], ["Sn", 0.372, 0.6312, 0.0404], ["Ge", 0.6223, 0.3739, 0.0487], ["Sn", 0.8789, 0.1148, 0.0399], ["Ge", 0.6222, 0.8579, 0.0461], ["Sn", 0.9005, 0.6342, 0.0389], ["Ge", 0.9893, 0.2658, 0.9979], ["Ge", 0.2557, 0.977, 0.0017], ["Ge", 0.0088, 0.7611, 0.9839], ["Ge", 0.2493, 0.4701, 0.0089], ["Ge", 0.4766, 0.2904, 0.0053], ["Ge", 0.7144, 0.0021, 0.0064], ["Ge", 0.5396, 0.7177, 0.9988], ["Ge", 0.7357, 0.5076, 0.01], ["O", 0.3224, 0.2871, 0.4384], ["Si", 0.7893, 0.0365, 0.6396], ["O", 0.0034, 0.5966, 0.7611], ["O", 0.4781, 0.4658, 0.9076], ["Si", 0.1486, 0.7913, 0.8361], ["O", 0.7776, 0.5785, 0.8005], ["Si", 0.3788, 0.2713, 0.5494], ["O", 0.7452, 0.9497, 0.9583], ["O", 0.2935, 0.8856, 0.6708], ["O", 0.3824, 0.6164, 0.5943], ["O", 0.4171, 0.2935, 0.5056], ["O", 0.4425, 0.6716, 0.8734], ["Si", 0.5905, 0.8296, 0.7286], ["Si", 0.7437, 0.9797, 0.5609], ["O", 0.6796, 0.7279, 0.7183], ["O", 0.8978, 0.436, 0.673], ["O", 0.8664, 0.7393, 0.9584], ["O", 0.1809, 0.887, 0.5188], ["Si", 0.8598, 0.8756, 0.9461], ["Si", 0.7514, 0.3429, 0.6186], ["O", 0.9105, 0.1673, 0.7944], ["Si", 0.1791, 0.8332, 0.6917], ["Hf", 0.6137, 0.1276, 0.9342], ["Si", 0.3586, 0.3716, 0.4724], ["Si", 0.2887, 0.9238, 0.4893], ["Hf", 0.1494, 0.5724, 0.4956], ["Si", 0.4389, 0.8828, 0.9428], ["Hf", 0.6099, 0.1138, 0.7117], ["O", 0.105, 0.4364, 0.705], ["O", 0.0977, 0.1677, 0.4247], ["O", 0.2676, 0.2928, 0.831], ["O", 0.0608, 0.0878, 0.5355], ["Si", 0.7313, 0.6173, 0.6973], ["O", 0.8428, 0.6424, 0.6698], ["O", 0.464, 0.0496, 0.6918], ["O", 0.0368, 0.0525, 0.9088], ["Si", 0.3058, 0.4119, 0.8091], ["Si", 0.1919, 0.9061, 0.5652], ["O", 0.0742, 0.2219, 0.9583], ["O", 0.9315, 0.0651, 0.6363], ["Si", 0.812, 0.3232, 0.936], ["O", 0.1611, 0.6524, 0.5979], ["O", 0.2342, 0.0259, 0.463], ["O", 0.7867, 0.4893, 0.6131], ["O", 0.662, 0.1806, 0.4416], ["O", 0.8032, 0.9012, 0.6497], ["O", 0.7943, 0.8067, 0.7781], ["O", 0.0699, 0.2015, 0.8458], ["Si", 0.7056, 0.4917, 0.5703], ["O", 0.9634, 0.7721, 0.5149], ["Si", 0.5651, 0.3619, 0.9179], ["O", 0.6686, 0.9742, 0.8124], ["Hf", 0.4567, 0.9973, 0.5699], ["O", 0.7199, 0.1154, 0.6692], ["Hf", 0.7931, 0.9781, 0.7722], ["O", 0.8862, 0.7169, 0.8398], ["O", 0.7926, 0.3572, 0.7819], ["O", 0.4647, 0.4516, 0.637], ["O", 0.1623, 0.9207, 0.728], ["O", 0.092, 0.8631, 0.8713], ["O", 0.0349, 0.5501, 0.9103], ["O", 0.3955, 0.396, 0.5703], ["O", 0.7629, 0.1462, 0.7462], ["O", 0.6649, 0.9532, 0.7305], ["O", 0.2093, 0.0373, 0.9585], ["O", 0.6966, 0.4061, 0.9301], ["Si", 0.5646, 0.443, 0.6683], ["O", 0.5373, 0.8239, 0.7719], ["O", 0.0149, 0.4899, 0.6179], ["O", 0.1228, 0.6562, 0.8401], ["Si", 0.0836, 0.9392, 0.765], ["O", 0.6315, 0.5642, 0.6699], ["Si", 0.3853, 0.5489, 0.8843], ["O", 0.5071, 0.9969, 0.9299], ["O", 0.4573, 0.4608, 0.4582], ["O", 0.529, 0.28, 0.9567], ["O", 0.2717, 0.5782, 0.9106], ["O", 0.0693, 0.8366, 0.6623], ["Si", 0.0104, 0.4309, 0.887], ["O", 0.8644, 0.2669, 0.6187], ["O", 0.3585, 0.4876, 0.8439], ["O", 0.1597, 0.6628, 0.4485], ["O", 0.5029, 0.4156, 0.7083], ["O", 0.6104, 0.9449, 0.5542], ["Si", 0.85, 0.2461, 0.7617], ["O", 0.0838, 0.1977, 0.5996], ["O", 0.2398, 0.0339, 0.5774], ["O", 0.9517, 0.9595, 0.7532], ["Si", 0.8992, 0.5427, 0.6408], ["O", 0.7765, 0.1894, 0.9345], ["Hf", 0.9448, 0.843, 0.623], ["O", 0.5541, 0.237, 0.7461], ["O", 0.1583, 0.4947, 0.9695], ["O", 0.5794, 0.5415, 0.5777], ["O", 0.4858, 0.884, 0.846], ["O", 0.8444, 0.3643, 0.4365], ["O", 0.3644, 0.3857, 0.9911], ["O", 0.1174, 0.0561, 0.7897], ["Si", 0.9817, 0.1955, 0.63], ["O", 0.7609, 0.5197, 0.7289], ["O", 0.9405, 0.2963, 0.7316], ["O", 0.7797, 0.7271, 0.4647], ["O", 0.8688, 0.3546, 0.979], ["O", 0.0621, 0.8882, 0.58], ["O", 0.6955, 0.3507, 0.5756], ["O", 0.9489, 0.0094, 0.8399], ["O", 0.7349, 0.0673, 0.598], ["O", 0.8438, 0.8854, 0.5735], ["Si", 0.9901, 0.9529, 0.8805], ["Si", 0.5859, 0.8623, 0.815], ["Si", 0.0411, 0.5922, 0.5871], ["O", 0.4987, 0.8334, 0.6942], ["O", 0.6317, 0.598, 0.9887], ["Si", 0.4544, 0.4985, 0.5938], ["O", 0.934, 0.6701, 0.6071], ["O", 0.8081, 0.0264, 0.5229], ["O", 0.5952, 0.454, 0.7759], ["O", 0.6141, 0.1092, 0.9926], ["Si", 0.7311, 0.4782, 0.7718], ["O", 0.2855, 0.8061, 0.8373], ["O", 0.9734, 0.9123, 0.9728], ["Si", 0.3925, 0.8007, 0.8662], ["O", 0.2243, 0.1755, 0.8999], ["O", 0.5285, 0.777, 0.9527], ["Si", 0.5113, 0.3666, 0.7522], ["O", 0.243, 0.4376, 0.4871], ["O", 0.3904, 0.9617, 0.5177], ["O", 0.6583, 0.3429, 0.6534], ["O", 0.8782, 0.8976, 0.9009], ["O", 0.2598, 0.6485, 0.5304], ["Hf", 0.1486, 0.563, 0.7385], ["O", 0.3279, 0.8228, 0.4597], ["O", 0.9782, 0.531, 0.4698], ["O", 0.4603, 0.9477, 0.6247], ["O", 0.0299, 0.5629, 0.5422], ["O", 0.9113, 0.3533, 0.9061], ["O", 0.2414, 0.2413, 0.5495], ["Si", 0.0181, 0.111, 0.8167], ["O", 0.6104, 0.6151, 0.4327], ["Si", 0.9954, 0.3581, 0.6943], ["O", 0.6528, 0.7491, 0.8323], ["Si", 0.4262, 0.9309, 0.6693], ["Hf", 0.9837, 0.5947, 0.8171], ["O", 0.3546, 0.8484, 0.9079], ["O", 0.1371, 0.3727, 0.8873], ["O", 0.4516, 0.1674, 0.5684], ["Hf", 0.8746, 0.6423, 0.5009], ["O", 0.3696, 0.8893, 0.9838], ["O", 0.1952, 0.7031, 0.7093], ["Si", 0.1527, 0.1437, 0.5637], ["Si", 0.1351, 0.1218, 0.932], ["Hf", 0.962, 0.9467, 0.5228], ["O", 0.2106, 0.4863, 0.7858], ["O", 0.3934, 0.3714, 0.7757], ["O", 0.1227, 0.7123, 0.9534], ["Si", 0.1817, 0.2593, 0.8653], ["O", 0.9879, 0.9772, 0.4669], ["O", 0.2949, 0.8212, 0.5799], ["O", 0.5753, 0.2472, 0.8922], ["O", 0.0995, 0.8309, 0.7945], ["O", 0.0346, 0.2508, 0.668], ["Si", 0.774, 0.7184, 0.8128], ["Si", 0.2777, 0.6817, 0.5743], ["O", 0.7736, 0.5567, 0.5382], ["O", 0.9693, 0.4493, 0.8437], ["Si", 0.1501, 0.5856, 0.9341]]}, "structure_after_r2scan": {"lattice_angstrom": [[11.592, 0.0, 0.0], [0.0, 11.592, 0.0], [0.0, 0.0, 34.902]], "sites_fractional": [["Ge", 0.1165, 0.0151, 0.4346], ["Ge", 0.2314, 0.2342, 0.4022], ["Ge", 0.954, 0.4613, 0.4183], ["Ge", 0.2532, 0.7486, 0.4196], ["Ge", 0.5658, 0.0573, 0.4421], ["Ge", 0.7619, 0.2515, 0.4085], ["Ge", 0.523, 0.5021, 0.4153], ["Ge", 0.7166, 0.7246, 0.4204], ["Ge", 0.108, 0.3746, 0.3716], ["Sn", 0.4026, 0.1007, 0.3796], ["Ge", 0.1422, 0.8871, 0.3769], ["Sn", 0.378, 0.6215, 0.3741], ["Ge", 0.6274, 0.3701, 0.3702], ["Sn", 0.899, 0.0948, 0.379], ["Ge", 0.6163, 0.8928, 0.3816], ["Sn", 0.872, 0.6301, 0.3753], ["Ge", 0.9926, 0.2448, 0.3318], ["Ge", 0.2585, 0.0017, 0.332], ["Ge", 0.0097, 0.7603, 0.3349], ["Ge", 0.2406, 0.496, 0.3325], ["Ge", 0.4992, 0.2484, 0.3321], ["Ge", 0.7477, 0.9935, 0.334], ["Ge", 0.5092, 0.7606, 0.3345], ["Ge", 0.7475, 0.4985, 0.3312], ["Ge", 0.125, 0.125, 0.292], ["Ge", 0.375, 0.375, 0.292], ["Ge", 0.125, 0.625, 0.292], ["Ge", 0.375, 0.875, 0.292], ["Ge", 0.625, 0.125, 0.292], ["Ge", 0.875, 0.375, 0.292], ["Ge", 0.625, 0.625, 0.292], ["Ge", 0.875, 0.875, 0.292], ["Ge", 0.0041, 0.9959, 0.2518], ["Ge", 0.2459, 0.2541, 0.2518], ["Ge", 0.0041, 0.4959, 0.2518], ["Ge", 0.2459, 0.7541, 0.2518], ["Ge", 0.5041, 0.9959, 0.2518], ["Ge", 0.7459, 0.2541, 0.2518], ["Ge", 0.5041, 0.4959, 0.2518], ["Ge", 0.7459, 0.7541, 0.2518], ["Ge", 0.125, 0.375, 0.209], ["Sn", 0.375, 0.125, 0.209], ["Ge", 0.125, 0.875, 0.209], ["Sn", 0.375, 0.625, 0.209], ["Ge", 0.625, 0.375, 0.209], ["Sn", 0.875, 0.125, 0.209], ["Ge", 0.625, 0.875, 0.209], ["Sn", 0.875, 0.625, 0.209], ["Ge", 0.0041, 0.2541, 0.1661], ["Ge", 0.2459, 0.9959, 0.1661], ["Ge", 0.0041, 0.7541, 0.1661], ["Ge", 0.2459, 0.4959, 0.1661], ["Ge", 0.5041, 0.2541, 0.1661], ["Ge", 0.7459, 0.9959, 0.1661], ["Ge", 0.5041, 0.7541, 0.1661], ["Ge", 0.7459, 0.4959, 0.1661], ["Ge", 0.125, 0.125, 0.1259], ["Ge", 0.375, 0.375, 0.1259], ["Ge", 0.125, 0.625, 0.1259], ["Ge", 0.375, 0.875, 0.1259], ["Ge", 0.625, 0.125, 0.1259], ["Ge", 0.875, 0.375, 0.1259], ["Ge", 0.625, 0.625, 0.1259], ["Ge", 0.875, 0.875, 0.1259], ["Ge", 0.0068, 0.9946, 0.0843], ["Ge", 0.2469, 0.2485, 0.0868], ["Ge", 0.0002, 0.4989, 0.0862], ["Ge", 0.2449, 0.7584, 0.085], ["Ge", 0.5033, 0.9943, 0.0853], ["Ge", 0.7513, 0.2495, 0.0851], ["Ge", 0.4974, 0.5057, 0.0862], ["Ge", 0.7568, 0.7465, 0.0845], ["Ge", 0.12, 0.3703, 0.048], ["Sn", 0.378, 0.1284, 0.0412], ["Ge", 0.1271, 0.8752, 0.0403], ["Sn", 0.3741, 0.6383, 0.0396], ["Ge", 0.6223, 0.378, 0.0482], ["Sn", 0.8832, 0.1231, 0.0392], ["Ge", 0.627, 0.8658, 0.0457], ["Sn", 0.904, 0.6377, 0.0361], ["Ge", 0.9978, 0.2738, 0.9986], ["Ge", 0.2572, 0.9929, 0.9984], ["Ge", 0.0169, 0.7796, 0.9853], ["Ge", 0.2511, 0.4783, 0.0089], ["Ge", 0.4744, 0.2986, 0.0062], ["Ge", 0.7194, 0.0115, 0.0063], ["Ge", 0.5386, 0.7323, 0.9985], ["Ge", 0.7263, 0.5226, 0.0122], ["O", 0.3318, 0.3194, 0.4286], ["Si", 0.8092, 0.0355, 0.6373], ["O", 0.0172, 0.602, 0.7586], ["O", 0.4854, 0.4813, 0.9103], ["Si", 0.1502, 0.8065, 0.8342], ["O", 0.7832, 0.5943, 0.792], ["Si", 0.3658, 0.2637, 0.5447], ["O", 0.7517, 0.9633, 0.9576], ["O", 0.2813, 0.9074, 0.6669], ["O", 0.3925, 0.6097, 0.5882], ["O", 0.3957, 0.2818, 0.5], ["O", 0.4456, 0.6813, 0.8718], ["Si", 0.5852, 0.8472, 0.7223], ["Si", 0.7605, 0.9439, 0.5604], ["O", 0.6713, 0.7479, 0.7068], ["O", 0.9246, 0.4602, 0.6753], ["O", 0.8752, 0.7552, 0.9593], ["O", 0.1809, 0.8775, 0.5212], ["Si", 0.8673, 0.89, 0.9457], ["Si", 0.7415, 0.33, 0.6239], ["O", 0.8954, 0.1721, 0.7888], ["Si", 0.1752, 0.8429, 0.689], ["Hf", 0.6218, 0.1415, 0.9353], ["Si", 0.3582, 0.3791, 0.469], ["Si", 0.2895, 0.907, 0.4909], ["Hf", 0.1443, 0.5794, 0.4916], ["Si", 0.4455, 0.897, 0.9411], ["Hf", 0.6085, 0.1331, 0.7009], ["O", 0.1322, 0.4461, 0.7056], ["O", 0.1147, 0.167, 0.4284], ["O", 0.256, 0.3084, 0.8275], ["O", 0.058, 0.0708, 0.5321], ["Si", 0.7205, 0.6329, 0.6879], ["O", 0.8306, 0.6491, 0.6584], ["O", 0.4596, 0.0687, 0.6842], ["O", 0.0321, 0.0689, 0.9065], ["Si", 0.3161, 0.4231, 0.8096], ["Si", 0.1824, 0.8926, 0.5687], ["O", 0.0753, 0.2342, 0.9568], ["O", 0.9396, 0.0811, 0.6484], ["Si", 0.8176, 0.339, 0.9398], ["O", 0.1724, 0.5948, 0.5957], ["O", 0.2446, 0.011, 0.4638], ["O", 0.7765, 0.4755, 0.6149], ["O", 0.6604, 0.1789, 0.4389], ["O", 0.816, 0.9023, 0.6504], ["O", 0.7806, 0.8221, 0.7674], ["O", 0.0553, 0.2236, 0.8404], ["Si", 0.707, 0.4648, 0.5699], ["O", 0.9881, 0.7411, 0.5095], ["Si", 0.5716, 0.3768, 0.9213], ["O", 0.6669, 0.9866, 0.8056], ["Hf", 0.4651, 0.9978, 0.5673], ["O", 0.7057, 0.1127, 0.6549], ["Hf", 0.7859, 0.9962, 0.7645], ["O", 0.8863, 0.7446, 0.8294], ["O", 0.7988, 0.3727, 0.7705], ["O", 0.4635, 0.4379, 0.6317], ["O", 0.1511, 0.9339, 0.7239], ["O", 0.0932, 0.883, 0.868], ["O", 0.0386, 0.5697, 0.9108], ["O", 0.3847, 0.3896, 0.5647], ["O", 0.7707, 0.1624, 0.733], ["O", 0.6559, 0.9735, 0.7227], ["O", 0.2126, 0.0514, 0.9544], ["O", 0.6997, 0.421, 0.9372], ["Si", 0.5512, 0.4484, 0.6668], ["O", 0.5353, 0.8373, 0.7658], ["O", 0.9969, 0.4482, 0.6095], ["O", 0.1178, 0.6726, 0.8383], ["Si", 0.0798, 0.9523, 0.7626], ["O", 0.6169, 0.5704, 0.6641], ["Si", 0.3912, 0.5594, 0.8857], ["O", 0.516, 0.0103, 0.9287], ["O", 0.4691, 0.4622, 0.4612], ["O", 0.5291, 0.2887, 0.9576], ["O", 0.2761, 0.5906, 0.911], ["O", 0.0665, 0.8242, 0.6599], ["Si", 0.0044, 0.4541, 0.8872], ["O", 0.8619, 0.2704, 0.6278], ["O", 0.3675, 0.4887, 0.8467], ["O", 0.1506, 0.6594, 0.4416], ["O", 0.4827, 0.4345, 0.7065], ["O", 0.6211, 0.9469, 0.5575], ["Si", 0.8557, 0.2567, 0.7534], ["O", 0.0641, 0.1885, 0.5957], ["O", 0.2263, 0.0227, 0.5793], ["O", 0.9465, 0.9655, 0.7518], ["Si", 0.9005, 0.5323, 0.6356], ["O", 0.7841, 0.2048, 0.9375], ["Hf", 0.9343, 0.8107, 0.6225], ["O", 0.5587, 0.2531, 0.738], ["O", 0.1608, 0.5037, 0.9691], ["O", 0.5805, 0.5177, 0.5712], ["O", 0.4879, 0.8918, 0.8411], ["O", 0.8449, 0.3617, 0.4328], ["O", 0.3626, 0.3907, 0.9901], ["O", 0.1072, 0.0722, 0.7864], ["Si", 0.9863, 0.2038, 0.6329], ["O", 0.7566, 0.5414, 0.7206], ["O", 0.963, 0.3006, 0.7284], ["O", 0.7835, 0.7132, 0.4664], ["O", 0.8809, 0.3662, 0.9814], ["O", 0.0482, 0.8721, 0.5796], ["O", 0.6902, 0.326, 0.5804], ["O", 0.9428, 0.025, 0.8384], ["O", 0.7965, 0.0457, 0.5911], ["O", 0.8228, 0.8268, 0.5762], ["Si", 0.988, 0.9681, 0.8785], ["Si", 0.5849, 0.8735, 0.809], ["Si", 0.0483, 0.5485, 0.5827], ["O", 0.4839, 0.8505, 0.6911], ["O", 0.6225, 0.606, 0.9891], ["Si", 0.4538, 0.4858, 0.5883], ["O", 0.9533, 0.639, 0.6049], ["O", 0.8203, 0.9694, 0.5194], ["O", 0.6002, 0.4688, 0.7693], ["O", 0.618, 0.1182, 0.9931], ["Si", 0.7349, 0.4945, 0.7632], ["O", 0.2873, 0.8147, 0.8363], ["O", 0.9819, 0.9306, 0.9706], ["Si", 0.3974, 0.811, 0.864], ["O", 0.2132, 0.1912, 0.8952], ["O", 0.5314, 0.789, 0.9518], ["Si", 0.5114, 0.3784, 0.749], ["O", 0.244, 0.4478, 0.4829], ["O", 0.3922, 0.9395, 0.5197], ["O", 0.6491, 0.3407, 0.6596], ["O", 0.8814, 0.9065, 0.8998], ["O", 0.2527, 0.6506, 0.5281], ["Hf", 0.1665, 0.5782, 0.7379], ["O", 0.3237, 0.8034, 0.4617], ["O", 0.9771, 0.5228, 0.4662], ["O", 0.4516, 0.9497, 0.6207], ["O", 0.0324, 0.5363, 0.5376], ["O", 0.9075, 0.3767, 0.9075], ["O", 0.2308, 0.2279, 0.5483], ["Si", 0.0062, 0.1251, 0.8134], ["O", 0.6205, 0.6096, 0.4292], ["Si", 0.0213, 0.3726, 0.6932], ["O", 0.6538, 0.7595, 0.8246], ["Si", 0.4152, 0.9465, 0.6653], ["Hf", 0.9813, 0.6122, 0.8137], ["O", 0.3642, 0.8642, 0.9051], ["O", 0.1276, 0.3902, 0.8836], ["O", 0.4473, 0.1655, 0.5632], ["Hf", 0.8768, 0.6207, 0.5007], ["O", 0.3712, 0.9046, 0.9809], ["O", 0.2079, 0.7183, 0.7082], ["Si", 0.1412, 0.1301, 0.5625], ["Si", 0.1327, 0.1358, 0.9294], ["Hf", 0.9816, 0.9195, 0.5155], ["O", 0.237, 0.5098, 0.7844], ["O", 0.4069, 0.372, 0.7786], ["O", 0.131, 0.7256, 0.955], ["Si", 0.1682, 0.2762, 0.8615], ["O", 0.0051, 0.9559, 0.4615], ["O", 0.272, 0.799, 0.5855], ["O", 0.5897, 0.2667, 0.8939], ["O", 0.1073, 0.8465, 0.7918], ["O", 0.0609, 0.2733, 0.6637], ["Si", 0.7734, 0.7354, 0.8031], ["Si", 0.2739, 0.6632, 0.5731], ["O", 0.7841, 0.5202, 0.538], ["O", 0.9556, 0.4774, 0.8448], ["Si", 0.1546, 0.5995, 0.9352]]}, "definitions": "The barrier for holes is the channel's valence edge less the insulator's, and that for electrons is the insulator's conduction edge less the channel's. By our own rule, the glass's valence edge passes over one filled level for every 20 anions, which in oxides usually puts it 0.2 to 0.7 eV under the highest, and with nitrogen can put it further. Its conduction edge passes over up to as many empty levels that are spread over fewer than ten atoms.", "notes_on_the_results": {"caveats": ["The channel has next to no gap in this calculation, and any that the real one has would lower the barrier for electrons."]}, "run_times": ["r²SCAN and HSE06 on the channel's crystal in our DFT code (8 atoms): 55 s on 16 vCPUs (Intel Xeon).", "melt, quench and vibrations of the glass with PET-MAD, 6 runs (105 atoms): 878 to 936 s each on 4 vCPUs (Intel Xeon).", "r²SCAN relaxation of the glass in our DFT code, 6 runs (105 atoms): 92 to 231 s each on 16 vCPUs (AMD EPYC, Intel Xeon).", "levels of the glass in our DFT code, once with HSE06 and twice with dielectric-dependent PBE0, 6 runs (105 atoms): 227 to 608 s each on 16 vCPUs (AMD EPYC, Intel Xeon).", "melt and quench of the insulator on the channel with PET-MAD, 10 runs (254 atoms): 871 to 1,329 s each on 16 vCPUs (AMD EPYC, Intel Xeon).", "r²SCAN relaxation of the stack in our DFT code, 10 runs (254 atoms): 253 to 1,025 s each on 16 vCPUs (AMD EPYC, Intel Xeon)."]}